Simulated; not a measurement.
{"formula": "Rh2AgGa2", "space_group": "P4/mbm", "property": "optical response and colour of a metal", "method": {"name": "r²SCAN", "program": "dft", "known_error": "In our tests on 21 metals, its reflectance near 633 nm missed the measured one by 4 percentage points in the median, but by 19 to 28 in copper, TiN and AuAl₂, and in an earlier test by 38 in VN."}, "notes": ["The spectrum is that of independent particles, without local fields or spin–orbit coupling. The free electrons' damping isn't calculated, but taken as 0.1 eV. The transitions between bands are smeared by 0.1 eV, and their lifetimes, which would smooth peaks and dips, are left out.", "A reflectance is a flat surface's at normal incidence, and the colour is that of its mirror reflection in daylight. They and ε are means over polarisations. The film is free-standing and has that mean ε, and the sunlight is AM1.5G. The sphere is far smaller than the wavelength, and a value for a range is a mean over photon energy.", "r²SCAN puts the filled d bands of Ag too high, so any transitions from them begin too low, in a true metal by some tenths of an eV.", "The lowest plasmon is taken as the first energy at which ε₁ rises through zero with an ε₂ under 2, or under 5 if that zero is sharp. The strongest peak of energy loss can lie far higher. Over 8 eV ε₁ often grazes zero, so the plasmon can be many eV wide, and another zero could have counted. Its energy hasn't been tested against measurement."], "structure": {"cell": {"a": 7.127, "c": 2.907}, "sites": [["Rh", "4g", 0.1529, 0.6529, 0], ["Ag", "2b", 0, 0, 0.5], ["Ga", "4h", 0.3575, 0.8575, 0.5]], "relaxed_in": "r²SCAN", "starting_structure": "a calculated one from the Alexandria database"}, "values": {"unscreened_plasma_energy_of_free_electrons_eV": 4.64, "least_unscreened_plasma_energy_over_polarisations_eV": 4.49, "polarisation_of_plasmon_and_onset": "none, as they are those of the mean ε", "lowest_plasmon_eV": 13.75, "interband_onset_eV": null, "reflectance_percent": {"450 nm": 37, "550 nm": 52, "633 nm": 61, "650 nm": 62}, "permittivity_at_633_nm": {"ε1": -8.4, "ε2": 13}, "interband_ε2": {"0.5 eV": 61, "0.75 eV": 39, "1 eV": 33, "1.25 eV": 24, "1.5 eV": 21, "2 eV": 12, "3 eV": 7.4, "5 eV": 7.3}, "plasmonic_quality_−ε1/ε2_at_633_nm": 0.66, "colour_CIELAB": {"L*": 77, "a*": 2, "b*": 16, "C*": 16}, "sunlight_absorbed_by_an_opaque_piece_percent": 40, "daylight_through_a_10_nm_film_percent": 40, "width_of_hyperbolic_range_eV": 0.0, "absorption_of_a_small_sphere_in_water_um2_per_um3": {"400 to 700 nm": 24, "700 to 1350 nm": 5.8}, "mean_interband_ε2_from_800_to_2500_nm": 33}, "ground_state": {"method": "r²SCAN", "program": "dft", "energy_above_hull_meV_per_atom": 96, "magnetic_order": "none"}, "notes_on_the_results": {"notes": ["The free electrons' plasma energy is 4.64 eV (4.7 across c and 4.5 along c). The mean ε₁ first rises through zero at 2.72 eV, but with an ε₂ of 6.9 that is too damped to count as a plasmon. The lowest zero that is sharp, or has little loss, is the plasmon at 13.75 eV.", "Up to 8 eV, the mean ε₂ of the transitions between bands has a local peak of 8.9 at 7.1 eV. It is already over 1 at 0.3 eV, the lowest energy that is looked at, so no onset is given. A clear window, in which it stays under 1 just above the plasmon, is looked for only where the plasmon lies under 5 eV.", "At 633 nm, by axis, ε is −11 + 14i across c and −3.3 + 9.4i along c. Depending on the polarisation, it reflects 67% across c and 50% along c, a contrast of 17 points.", "The absorption of a small sphere of it in water has no strong, clear peak between 0.5 and 5 eV. The sphere's plasmon needs ε₁ near −3.5 and a small ε₂.", "From 2.32 eV to 3.22 eV, ε₁ is negative for one polarisation and positive for another, and that is the widest of several such stretches. But to count as hyperbolic it has to be larger in size than ε₂ in both, and no such range is 0.05 eV wide. Within that stretch it comes nearest at 2.48 eV, where ε is −4.6 + 8.4i across c and 2.7 + 4.6i along c."]}, "run_times": {"this_property": ["r²SCAN single point with independent-particle optics (10 atoms, 400 k-points, 200-point k-mesh for the optics, 148 bands, k·p interpolation between the k-points): 71 s on 4 vCPUs (Intel Xeon)."]}}